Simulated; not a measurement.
{"material": "amorphous In₇₄Sn₂₀Si₆ oxide", "family": "amorphous oxide semiconductors", "design": {"base": "In", "second": "Si", "second_percent": 6, "third": "Sn", "third_percent": 20, "fourth": null, "fourth_percent": 0}, "nominal_atomic_percent": {"In": 28.14, "O": 61.98, "Si": 2.28, "Sn": 7.6}, "method": "One cell of this glass, which learned potentials quenched from the melt and DFT then relaxed. One cell's values scatter about the glass's. Springs kept the hot anions from pairing. So fast a quench leaves more disorder than a real glass has, and the composition may really crystallise or unmix. VASP then calculated the cells in r²SCAN+rVV10 at one k-point, without spin. A cell counts as relaxed if no force is over 0.15 eV/Å. A learned potential proposes how the ions follow a strain or a field, and directions in which it slides are pinned. That can leave one cell's modulus a fifth too high. The moduli are Voigt's averages, an upper bound. Neighbours are counted within 1.32 times the cation's usual distance to its three nearest anions, and their means are over the cations. The mean bond length averages each kind of bond's median. The formation energy is from the elements' crystals and molecules, whose runs had their own cutoff and k-meshes, with no correction. The electrons' responses are plain r²SCAN's. The spectrum is of independent electrons on a finer mesh, with the empty bands raised by HSE06's shift. Tauc's line is fitted where α is 30,000 to 200,000 per cm, and no gap is given where it ends well below the cells' lowest transitions. The index is at 633 nm, from ε∞ in a finite field, with that spectrum's dispersion.", "check_against_measurements": {"summary": "Against measurements on dense films and bulk glasses of oxides and oxynitrides, this method's mean error, and its root-mean-square error in a change, were: density 1% low and 5% (45 cases); Young's modulus 18% low and 21% (29 cases); index 1% high and 3% (34 cases); dielectric constant κ 3% low and 37% (76 cases); Tauc gap 13% low and 23% (31 cases, and 1 with no value). Over amorphous materials of all sorts, they were 1% high and 2% for 50 bond lengths, and 1% high and 13% for 53 coordination numbers. No formation energy or thermal conductivity was compared.", "properties": {"density": {"bar": "met", "least_change_taken_as_resolved": "12%"}, "Young's modulus": {"bar": "missed, with an error in a change of 21% (23% among films), against a bar of 11% and 64% for predicting no change", "least_change_taken_as_resolved": "26%"}, "refractive index": {"bar": "missed, with an error in a change of 4.1% among films, against a bar of 3.5% and 19% for predicting no change", "least_change_taken_as_resolved": "7%"}, "dielectric constant κ": {"bar": "missed, with an error in a change of 37% (45% among films), against a bar of 15% and 90% for predicting no change", "least_change_taken_as_resolved": "57%"}, "mean bond length": {"bar": "missed, with an error in a change of 2.7% among films, against a bar of 2% and 22% for predicting no change", "least_change_taken_as_resolved": "4%"}, "mean coordination number": {"bar": "missed, with an error in a change of 13% (15% among films), against a bar of 10% and 69% for predicting no change", "least_change_taken_as_resolved": "17%"}}}, "atoms_in_the_cell": {"In": 28, "O": 60, "Si": 2, "Sn": 7}, "density_g_per_cm3": 6.517, "youngs_modulus_gpa": 110.638, "mean_coordination": 5.622, "mean_bond_length_angstrom": 2.13, "formation_energy_ev_per_atom": -1.852, "bulk_modulus_gpa": 105.99, "shear_modulus_gpa": 41.718, "failures": [], "structure_from_the_learned_potential": {"cubic_cell_side_angstrom": 10.911, "positions_angstrom": {"In": [[9.708, 0.507, 6.086], [6.648, 10.276, 8.763], [8.389, 2.477, 8.36], [3.673, 10.378, 7.364], [7.386, 4.783, 2.352], [1.632, 3.693, 3.185], [1.609, 0.835, 4.783], [10.839, 9.247, 2.964], [0.869, 8.547, 6.526], [0.433, 3.663, 6.296], [4.563, 10.151, 0.425], [7.044, 2.227, 0.327], [9.141, 8.637, 8.324], [7.089, 7.511, 10.567], [9.542, 1.759, 3.129], [4.497, 1.95, 9.288], [9.971, 6.755, 0.807], [0.84, 0.816, 8.628], [7.183, 10.089, 2.263], [8.073, 5.489, 5.539], [2.296, 7.388, 1.574], [5.45, 4.959, 8.413], [4.336, 5.035, 0.724], [10.031, 3.28, 0.136], [4.671, 1.707, 2.575], [6.538, 0.658, 5.697], [3.883, 9.147, 3.927], [4.54, 5.585, 4.375]], "O": [[7.78, 0.667, 7.472], [10.628, 8.708, 0.928], [6.561, 4.982, 4.178], [9.453, 4.576, 6.815], [4.702, 9.466, 9.242], [8.932, 1.531, 10.313], [10.378, 10.181, 8.954], [10.449, 7.26, 7.481], [7.428, 7.548, 5.357], [3.058, 8.708, 0.177], [2.401, 8.693, 7.901], [8.568, 3.219, 1.708], [3.884, 6.267, 2.394], [2.472, 3.875, 1.064], [8.009, 6.34, 1.214], [6.173, 8.826, 0.987], [5.211, 1.744, 4.573], [3.796, 3.947, 9.503], [0.191, 2.627, 4.467], [2.181, 2.35, 6.221], [4.918, 1.492, 7.182], [10.354, 2.021, 7.485], [5.632, 9.753, 6.73], [4.421, 6.834, 7.865], [5.941, 0.67, 10.208], [0.813, 0.243, 0.101], [5.742, 3.679, 1.419], [6.87, 5.871, 7.196], [7.076, 8.233, 8.346], [3.771, 1.327, 0.508], [8.937, 4.128, 9.459], [9.464, 5.645, 3.976], [0.226, 2.618, 1.811], [9.097, 6.975, 9.726], [2.637, 6.265, 10.483], [0.977, 4.802, 8.096], [8.864, 8.603, 3.367], [8.372, 1.57, 4.896], [4.6, 7.545, 5.083], [3.109, 10.406, 5.352], [5.44, 6.236, 10.257], [3.589, 3.774, 3.985], [9.154, 0.015, 1.851], [4.711, 10.388, 2.553], [0.727, 10.656, 6.594], [9.061, 9.396, 6.086], [2.047, 8.911, 2.949], [6.635, 1.177, 2.043], [0.261, 7.726, 4.688], [2.481, 1.58, 2.892], [0.51, 6.371, 2.399], [1.025, 2.629, 10.023], [0.066, 5.229, 10.625], [1.112, 5.181, 4.689], [8.167, 9.534, 10.202], [10.728, 0.071, 4.047], [2.857, 0.735, 8.774], [6.416, 3.126, 9.187], [7.017, 9.959, 4.383], [4.601, 4.552, 6.428]], "Si": [[8.177, 8.867, 4.8], [0.059, 6.24, 4.017]], "Sn": [[1.866, 4.472, 9.904], [10.021, 5.56, 8.555], [3.536, 7.788, 9.36], [5.893, 7.679, 6.744], [1.844, 1.729, 0.89], [9.82, 10.48, 10.906], [4.069, 2.791, 5.815]]}}, "structure_relaxed_by_dft": {"cubic_cell_side_angstrom": 10.885, "positions_angstrom": {"In": [[9.679, 0.517, 6.071], [6.626, 10.252, 8.753], [8.367, 2.468, 8.334], [3.661, 10.391, 7.309], [7.366, 4.764, 2.361], [1.614, 3.717, 3.164], [1.608, 0.857, 4.746], [10.802, 9.242, 2.946], [0.799, 8.56, 6.466], [0.434, 3.661, 6.281], [4.537, 10.129, 0.424], [7.046, 2.201, 0.333], [9.116, 8.612, 8.309], [7.072, 7.458, 10.548], [9.501, 1.753, 3.113], [4.492, 1.939, 9.271], [9.951, 6.717, 0.819], [0.842, 0.827, 8.602], [7.189, 10.029, 2.231], [8.032, 5.466, 5.534], [2.277, 7.381, 1.564], [5.443, 4.939, 8.427], [4.341, 5.001, 0.747], [10.021, 3.265, 0.128], [4.703, 1.723, 2.558], [6.521, 0.657, 5.674], [3.892, 9.132, 3.914], [4.507, 5.589, 4.374]], "O": [[7.775, 0.648, 7.45], [10.637, 8.661, 0.919], [6.521, 4.96, 4.179], [9.418, 4.555, 6.796], [4.659, 9.457, 9.211], [8.939, 1.511, 10.281], [10.392, 10.128, 8.922], [10.417, 7.235, 7.447], [7.4, 7.523, 5.352], [2.973, 8.743, 0.169], [2.361, 8.694, 7.806], [8.553, 3.218, 1.694], [3.879, 6.276, 2.388], [2.464, 3.891, 1.059], [7.995, 6.34, 1.254], [6.131, 8.777, 0.968], [5.222, 1.78, 4.557], [3.781, 3.926, 9.475], [0.186, 2.636, 4.449], [2.178, 2.35, 6.221], [4.923, 1.498, 7.162], [10.329, 2.027, 7.475], [5.619, 9.732, 6.711], [4.423, 6.838, 7.935], [5.932, 0.653, 10.203], [0.833, 0.234, 0.112], [5.712, 3.61, 1.471], [6.855, 5.855, 7.204], [7.057, 8.213, 8.342], [3.78, 1.348, 0.497], [8.92, 4.115, 9.44], [9.421, 5.605, 3.959], [0.226, 2.606, 1.803], [9.084, 6.952, 9.71], [2.642, 6.277, 10.44], [0.977, 4.8, 8.073], [8.822, 8.575, 3.332], [8.339, 1.594, 4.888], [4.568, 7.535, 5.102], [3.139, 10.44, 5.301], [5.561, 6.05, 10.293], [3.554, 3.789, 3.988], [9.169, 10.881, 1.843], [4.696, 10.38, 2.535], [0.739, 10.659, 6.564], [9.06, 9.363, 6.054], [2.037, 8.884, 2.966], [6.678, 1.148, 2.059], [0.221, 7.712, 4.644], [2.494, 1.594, 2.88], [0.526, 6.296, 2.396], [1.044, 2.621, 9.994], [0.081, 5.215, 10.603], [1.102, 5.182, 4.715], [8.158, 9.511, 10.197], [10.691, 0.078, 4.043], [2.853, 0.736, 8.75], [6.415, 3.092, 9.178], [6.995, 9.936, 4.367], [4.581, 4.561, 6.436]], "Si": [[8.149, 8.835, 4.779], [0.042, 6.21, 4.007]], "Sn": [[1.87, 4.475, 9.878], [9.989, 5.545, 8.526], [3.408, 7.847, 9.305], [5.865, 7.657, 6.754], [1.855, 1.731, 0.892], [9.823, 10.444, 10.871], [4.06, 2.803, 5.802]]}}, "run_times": ["melt and quench on the learned potential PET-MAD-S 1.6 (with VASP's single points, to correct its pressure), 6 runs (97 to 100 atoms): 3,466 to 5,769 s each on 16 vCPUs (AMD EPYC, Intel Xeon).", "r²SCAN+rVV10 relaxation in VASP, 6 runs (97 to 100 atoms): 532 to 4,356 s each on 16 vCPUs (AMD EPYC, Intel Xeon).", "r²SCAN response to a field in VASP, 4 runs (100 atoms): 1,811 to 2,910 s each on 16 vCPUs (AMD EPYC, Intel Xeon).", "r²SCAN+rVV10 force constants in VASP, 4 runs (100 atoms): 1,074 to 1,627 s each on 16 vCPUs (AMD EPYC).", "r²SCAN+rVV10 elastic constants in VASP, 5 runs (97 to 100 atoms): 1,770 to 2,305 s each on 16 vCPUs (AMD EPYC, Intel Xeon).", "HSE06 levels in VASP, 4 runs (100 atoms): 270 to 373 s each on 16 vCPUs (AMD EPYC, Intel Xeon).", "r²SCAN optical spectrum in VASP, 4 runs (100 atoms): 1,328 to 1,844 s each on 16 vCPUs (AMD EPYC).", "r²SCAN+rVV10 elastic constants in VASP, with no result: 1,923 s on 16 vCPUs (AMD EPYC)."]}